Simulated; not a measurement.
{"property": "core-level binding energies and their shifts (XPS)", "surface": "amorphous InGaZnO₄ with 6.9 OH per nm²", "species": "What this step leaves on the surface.", "step": "Later ligand exchange, on amorphous InGaZnO₄ with 6.9 OH per nm²: first SiHCl₃ binds at O–H and loses Cl as HCl; and in this step the grafted group loses Cl as HCl to another O–H", "equation": "O–H* + O–SiHCl₂* → (O)₂SiHCl* + HCl", "notation": "A star marks what is bound to the surface. The atoms before a grafted atom count the surface's hydrogens that its ligands have taken, and it may be bonded to more.", "molecules": ["SiHCl₃, trichlorosilane (TCS)", "HCl, hydrogen chloride"], "structure_from": "r²SCAN+rVV10 in our DFT code relaxed it, after a search with a learned potential. In that functional the step's energy is +0.23 eV, where a negative one is downhill. That doesn't show that the step occurs, and the product may have lower forms.", "series": ["Core levels after a step on several surfaces: first SiHCl₃ binds at X–H and loses Cl as HCl; and in this step the grafted group loses Cl as HCl to another X–H, changing the surface", "Core levels after a step on amorphous InGaZnO₄ with 6.9 OH per nm²: first SiHL₃ binds at O–H and loses L as HL; and in this step the grafted group loses L as HL to another O–H, changing the ligand L", "Core levels after a step on amorphous InGaZnO₄ with 6.9 OH per nm²: first a precursor of Si binds at O–H and loses Cl as HCl; and in this step the grafted group loses Cl as HCl to another O–H, changing the rest of the precursor", "Core levels after a step on amorphous InGaZnO₄ with 6.9 OH per nm²: SiHCl₃ loses one Cl after another, the first as it arrives from the gas, changing the number of ligands already lost"], "slab": "The slab was cut from a glass that the learned potential PET-MAD-S 1.6 quenched from the melt, and that r²SCAN+rVV10 relaxed to zero stress. Its lower part is held, and carries three split water molecules. That potential placed the water, and annealed the slab, and r²SCAN+rVV10 then chose among several forms. Here its cell has 55 O, 12 Zn, 12 In, 12 Ga, 13 H, Si and Cl in all, on 1.16 nm², which makes 0.86 of the added species per nm². This is one patch of 1.2 nm² of one glass, whose sites differ from each other and from other patches'. The clean face is metastable, as a rearranged form of a slab of 105 atoms lies about 0.4 eV lower in r²SCAN+rVV10.", "definition": "A binding energy is the energy that takes one electron out of that atom's core shell, with the other electrons relaxed and the nuclei held, as in the main line of an X-ray photoelectron spectrum (XPS). It counts from the clean face's vacuum level, with the substrate's own lines held where they are on the clean face, as spectra are aligned in practice. A measured spectrum counts from the sample's Fermi level, and so lies several eV lower, so it's the distances between the lines here, the substrate's included, that compare with one. A shift is this line less the other, so that a positive one is a higher binding energy. Its initial-state part is the change in the depth of the shell's Kohn–Sham level without a hole, and its final-state part is the rest, which is negative where the hole is better screened. Satellites, multiplets and vibrations are left out.", "method": "Plane-wave PAW DFT in VASP 6.6.1, in r²SCAN, HSE06 and PBEsol, all on that one structure, with a cutoff of 450 eV, real-space projectors, Gaussian smearing of 0.05 eV, the Γ point, and the Coulomb kernel cut off across the vacuum. The PAW files are O, Zn, In_d, Ga_d, H, Si_GW and Cl_GW. Each energy is the difference of two self-consistent total energies, with and without the hole (ΔSCF). The hole is spherical and has no spin, and the rest of the core is frozen. The runs have no spin. The electron leaves the slab. Our own classical correction turns the thin slab, with a hole in every cell, into a thick solid with one hole. It treats the hole as a charge in a layered dielectric (after Komsa and Pasquarello, Phys. Rev. Lett. 110, 095505, 2013), whose permittivity is the slab's own answer to a field in r²SCAN. With a hole the bands' fillings are held, with few or no empty bands, so VASP's warnings of too few bands and of their order are expected. The energy is minimised until a step gains under 3 meV, or for at most 16 steps (twice, if those still gain over 30), in PBEsol from the ground state's orbitals, and then in each other functional from the last one's. That aims at the state which grows out of the ground state, though where the hole pulls an empty level down, electrons can drift into it. Charges are Bader's, from critic2, and count the hole's own. They're only a rough guide to a shift, since a hole makes its atom's basin swell, and the border between two atoms of one element moves easily. So a species' gain of Bader electrons overstates what the hole draws from the slab, most of all where its atom is bonded to the surface. A bond here is a distance within about 0.4 Å of the sum of two covalent radii. For H that is 0.3 Å, so a line's fragment may be named without an H that bridges to the surface.", "scale": "The calculation gives only differences, so each functional is made to match one measured line of each element, which no shift depends on: Si 2p3/2 at 107.1 eV in SiH4 gas (our estimate from the 107.3 eV that Ozaki et al., 2016 give for Si 2p, which we take for the doublet's centre); Cl 2p3/2 at 207.39 eV in HCl gas (as given by Beach, 1985); O 1s at 539.9 eV in H2O gas (as given by Ozaki et al., 2016); Ga 2p3/2 at 1116.4 eV from the Fermi level in gallium (as given by the X-Ray Data Booklet), with HSE06 made to match r²SCAN on GaMe3 gas instead; In 3d5/2 at 443.9 eV from the Fermi level in indium (as given by the X-Ray Data Booklet), with HSE06 made to match r²SCAN on InMe3 gas instead; Zn 2p3/2 at 1021.8 eV from the Fermi level in zinc (as given by the X-Ray Data Booklet), with HSE06 made to match r²SCAN on ZnMe2 gas instead. ", "known_errors": "Our lab check was on OH, water and small molecules on oxides, half of them on TiO₂. r²SCAN missed 14 measured shifts between two lines of one element in one sample by 0.30 eV on average, or 11% of their mean size (HSE06 by 0.31 eV and PBEsol by 0.29 eV), and by 1.1 at most, and had the right sign in 14 of the 14 of 0.2 eV or more. It missed 4 distances between lines of unlike elements by 0.34 eV on average, or 0.16% (HSE06 by 0.26 eV and PBEsol by 0.53 eV), and by 0.5 at most. That met our own marks. It had no case like this one, with such a species on this sort of substrate, so these values' errors may be larger. The scale of Ga, In and Zn is set in a metallic crystal, and carries over to other materials less well. On such scales r²SCAN's binding energies of gases were off from measurements by -0.1 to +0.1 eV for Sn, -1.2 to -0.3 eV for Ti, -1.1 to -0.3 eV for Cr, +0.3 to +0.4 eV for Fe and +0.2 to +0.9 eV for Co (at most 0.3%), and no other element was tested. A distance between such a line and another element's has that error too, and shifts between like compounds should be surer. On the molecules by which we chose the PAW files, r²SCAN's shifts differed on average from those of all-electron PySCF, whose whole core relaxes, by 0.18 eV for Si (7%; 6 molecules; 0.11 eV in the final-state part alone), 0.09 eV for Cl (3%; 7 molecules; 0.03 eV in the final-state part alone), 0.03 eV for O (2%; 8 molecules; 0.05 eV in the final-state part alone), 0.04 eV for Ga (2%; 4 molecules; 0.29 eV in the final-state part alone), 0.04 eV for In (2%; 3 molecules; 0.08 eV in the final-state part alone) and 0.14 eV for Zn (6%; 3 molecules; 0.29 eV in the final-state part alone). In tests on a few insulators and semiconductors, a line moved by 0.03 eV on average and 0.16 at most with the holes twice as far apart, at the same coverage (21 holes, in PBEsol); by 0.03 eV on average and 0.10 at most with a thicker slab (9 holes, in PBEsol); by 0.01 eV on average and 0.08 at most with a finer k-mesh (15 holes, in PBEsol); by 0.03 eV on average and 0.13 at most with a cutoff of 600 eV and exact projectors (9 holes, in r²SCAN). Between our thin slabs of one compound, the distance of the substrate's own lines from each other varies by up to about 0.4 eV (0.7 in SrTiO₃). No shift of a surface species from a free molecule was checked against measurements, and such a one also has the error of the face's vacuum level. The lines are for this coverage, and include the field of the species in the other cells. In three PBEsol tests outside metals, a quarter of the coverage moved a line by 0.14 to 0.37 eV, or 14 to 27% of the species' change to the vacuum level. A line also depends on its structure: bonds 0.02 Å shorter moved one molecule's Hf 4f by 0.22 eV.", "substrate": {"about": "Its own lines are of a hole on one atom near the clean slab's middle, which is only 5 Å under its outermost atoms, moved by their initial-state shifts to the mean of that element's atoms there.", "binding_energy_eV": {"In 3d5/2": {"r²SCAN": 448.97, "HSE06": 449.05, "PBEsol": 448.82}, "Ga 2p3/2": {"r²SCAN": 1121.72, "HSE06": 1121.84, "PBEsol": 1121.49}, "Zn 2p3/2": {"r²SCAN": 1025.85, "HSE06": 1025.97, "PBEsol": 1025.75}, "O 1s": {"r²SCAN": 534.55, "HSE06": 534.54, "PBEsol": 534.64}}, "standard_deviation_of_those_atoms'_levels_in_r²SCAN_eV": {"In": 0.35, "Ga": 0.36, "Zn": 0.21, "O": 0.43}, "electronic_permittivity_in_the_slab's_middle_in_r²SCAN": 4.0, "change_of_the_vacuum_level_from_the_clean_face's_in_r²SCAN_eV": 0.12}, "lines": [{"line": "Si 2p3/2", "atom": "Si1", "which_is": "Si in ClHSi, bonded to H and Cl, and to 2 O of the surface", "atoms_like_it_with_itself": 1, "bond_lengths_ang": {"H": [1.47], "Cl": [2.12], "surface O": [1.61, 1.61]}, "height_over_the_clean_face's_outermost_heavy_atom_ang": 0.4, "binding_energy_eV": {"r²SCAN": 106.86, "HSE06": 106.96, "PBEsol": 106.66}, "shifts": [{"from": "free SiHCl3's Si bonded to H and 3 Cl", "eV": {"r²SCAN": -2.68, "HSE06": -2.65, "PBEsol": -2.72}, "initial-state_part_in_r²SCAN_eV": -1.89, "final-state_part_in_r²SCAN_eV": -0.79}], "in_r²SCAN": {"bader_charge_without_and_with_the_hole_e": [3.0, 2.75], "species'_gain_of_bader_electrons_with_the_hole": 0.48, "correction_for_the_hole's_images_already_included_eV": 2.89}}, {"line": "Cl 2p3/2", "atom": "Cl2", "which_is": "Cl in ClHSi, bonded to Si", "atoms_like_it_with_itself": 1, "bond_lengths_ang": {"Si": [2.12]}, "hydrogen_bonds": ["accepted from O, 2.46 Å from the H"], "height_over_the_clean_face's_outermost_heavy_atom_ang": -0.4, "binding_energy_eV": {"r²SCAN": 204.52, "HSE06": 204.54, "PBEsol": 204.43}, "shifts": [{"from": "free SiHCl3's Cl bonded to Si", "eV": {"r²SCAN": -2.08, "HSE06": -2.06, "PBEsol": -2.16}, "initial-state_part_in_r²SCAN_eV": -0.86, "final-state_part_in_r²SCAN_eV": -1.22}], "in_r²SCAN": {"bader_charge_without_and_with_the_hole_e": [-0.79, -0.01], "species'_gain_of_bader_electrons_with_the_hole": 0.18, "correction_for_the_hole's_images_already_included_eV": 2.82}}, {"line": "O 1s", "atom": "O3", "which_is": "surface O bonded to Ga, and to Si of the species", "atoms_like_it_with_itself": 2, "bond_lengths_ang": {"Ga": [1.83], "species Si": [1.61]}, "height_over_the_clean_face's_outermost_heavy_atom_ang": -0.4, "binding_energy_eV": {"r²SCAN": 535.99, "HSE06": 536.01, "PBEsol": 536.0}, "shifts": [{"from": "the substrate's own line", "eV": {"r²SCAN": 1.44, "HSE06": 1.47, "PBEsol": 1.35}, "initial-state_part_in_r²SCAN_eV": 0.3, "final-state_part_in_r²SCAN_eV": 1.14}], "in_r²SCAN": {"bader_charge_without_and_with_the_hole_e": [-1.48, -0.84], "range_of_the_like_atoms'_initial-state_shifts_from_this_one_eV": [0.0, 0.09], "correction_for_the_hole's_images_already_included_eV": 2.78}}], "agreement_of_the_functionals": {"shifts_whose_sign_they_agree_on": 3, "shifts_whose_sign_they_disagree_on": 0, "their_mean_span": "0.10 eV, or 5% of the shifts' mean size"}, "clean_face's_top_atoms'_binding_energies_in_r²SCAN_eV": ["O bonded to H, Ga and In, 2.7 Å deep: 535.99", "O bonded to H, Ga and In, 0.3 Å deep: 537.20", "O bonded to H and Ga, 0.0 Å deep: 536.09", "O bonded to H and Ga, 0.4 Å deep: 536.46", "O bonded to H and 2 Zn, 1.8 Å deep: 536.45", "O bonded to H, In and Zn, 0.5 Å deep: 535.83"], "structure": {"about": "In Å, with z along the outward normal. The atoms with lines are numbered, and the rest of the species and the slab's nearest atoms follow.", "cell_ang": [[10.829, 0.0, 0.0], [0.318, 10.751, 0.0], [0.0, 0.0, 24.0]], "atoms": ["Si1 0.00 0.00 0.00", "Cl2 -1.69 -1.00 -0.80", "O3 0.16 1.42 -0.74", "H -0.33 0.19 1.42", "O 1.23 -1.02 -0.18", "Ga 1.00 1.75 -2.32", "H -2.29 -3.37 -1.06", "H -2.85 1.28 -1.33", "O 2.36 0.52 -2.55", "O -0.05 1.12 -3.71", "Ga 2.52 -0.95 -1.43", "O -3.22 1.35 -2.21", "O 1.63 3.41 -2.76", "H -4.20 -0.05 -2.68", "O -2.38 -4.16 -1.61", "H 3.22 2.56 0.14"]}, "run_times": ["the ground state of a slab in VASP, in PBEsol and then r²SCAN and then HSE06, with its answer to a field (106 atoms): 1,375 s on 16 vCPUs (AMD EPYC).", "a core hole of a slab in VASP, in PBEsol and then r²SCAN and then HSE06, 3 runs (106 atoms): 981 to 1,272 s each on 16 vCPUs (AMD EPYC, Intel Xeon)."]}